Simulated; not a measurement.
{"formula": "DyGaO3", "space_group": "Pnma", "property": "phonon spectrum", "method": {"name": "harmonic phonons by finite displacements in r²SCAN", "program": "Our DFT code for the forces and phonopy 4.13 for the interpolation, with our own scripts for the force constants and sums", "known_error": "In our tests of r²SCAN on insulators without moments, the highest optical frequency at Γ, without any longitudinal shift, was typically 1.3% from the measured one (91 crystals) and the entropy at 298 K 1.2% (62), with nine in ten within about 6 and 4%, but one soft polar mode was 30% too low."}, "notes": ["The force constants are from frozen waves at 8 distinct wavevectors, on a superlattice that is at least 10 Å across.", "The LO–TO splitting is from Born charges and ε∞ found by perturbation theory in our DFT code with r²SCAN.", "The sums over the modes are given whether or not the crystal survives to each temperature, and leave out anharmonicity and thermal expansion.", "The sums also lack the part of the 4f electrons that are held in the core.", "An instability between the calculated wavevectors could be missed, as could a weak one to a uniform strain.", "The Debye temperature is that of a Debye spectrum with the same mean frequency, and can lie far from the usual one, which rests on the sound waves.", "The dispersion's lines are in the reciprocal axes of the conventional cell, and run from Γ up to the wave that doubles the primitive cell. A point with * is interpolated, which is least sure for the lowest branches, and can make a real mode imaginary. At ζ = 0 the longitudinal modes have their shift for that direction.", "Wavevectors q are in the reciprocal axes of the conventional cell.", "Our tests of these vibrations against measurement had no crystal with a partly filled 4f shell in the core.", "The remaining notes are on the crystal's structure and ground state.", "Dy is calculated as trivalent, with its 4f electrons held in the core, so their moment and levels are left out. Its PAW file is pslibrary's, regenerated with an added f projector that was set by agreement with VASP.", "The gap in r²SCAN is usually too narrow, but the 4f levels that are left out, above all Pr's and Tb's, can really lie inside a wide gap, and make the real one narrower still."], "structure": {"cell": {"a": 5.532, "b": 7.537, "c": 5.244}, "sites": [["Dy", "4c", 0.0678, 0.25, 0.4814], ["Ga", "4a", 0, 0, 0], ["O", "4c", 0.4657, 0.25, 0.6061], ["O", "8d", 0.1969, 0.5545, 0.6953]], "relaxed_in": "r²SCAN", "starting_structure": "a calculated one from the Materials Project"}, "values": {"has_imaginary_modes": false, "highest_frequency_cm-1": 680, "optical_frequencies_at_gamma_cm-1": [89, 110, 113, 114, 121, 133, 144, 153, 163, 165, 166, 171, 177, 190, 194, 244, 249, 252, 264, 265, 276, 288, 292, 296, 296, 318, 320, 325, 338, 339, 355, 358, 371, 377, 377, 394, 399, 404, 407, 425, 427, 463, 495, 511, 515, 533, 540, 542, 557, 558, 574, 574, 586, 601, 634, 654, 680], "frequencies_at_zone_boundary_cm-1": {"q = (0, 1/2, 0)": [70, 70, 79, 79, 104, 104, 118, 118, 131, 131, 141, 141, 173, 173, 178, 178, 221, 221, 226, 226, 266, 266, 270, 270, 288, 288, 298, 298, 319, 319, 338, 338, 338, 338, 360, 360, 395, 395, 410, 410, 416, 416, 480, 480, 482, 482, 504, 504, 547, 547, 549, 549, 564, 564, 583, 583, 646, 646, 674, 674], "q = (1/2, 0, 1/2)": [75, 75, 88, 88, 101, 101, 110, 110, 115, 115, 165, 165, 167, 167, 181, 181, 194, 194, 244, 244, 260, 260, 267, 267, 272, 272, 292, 292, 330, 330, 335, 335, 350, 350, 400, 400, 402, 402, 420, 420, 435, 435, 442, 442, 453, 453, 523, 523, 552, 552, 558, 558, 582, 582, 592, 592, 634, 634, 661, 661], "q = (1/2, 0, 0)": [81, 81, 92, 92, 108, 108, 111, 111, 130, 130, 132, 132, 164, 164, 208, 208, 228, 228, 233, 233, 237, 237, 262, 262, 274, 274, 294, 294, 326, 326, 333, 333, 353, 353, 368, 368, 381, 381, 424, 424, 454, 454, 469, 469, 491, 491, 499, 499, 545, 545, 548, 548, 577, 577, 578, 578, 653, 653, 666, 666], "q = (1/2, 1/2, 0)": [81, 81, 81, 81, 101, 101, 101, 101, 131, 131, 131, 131, 210, 210, 210, 210, 228, 228, 228, 228, 245, 245, 245, 245, 276, 276, 276, 276, 327, 327, 327, 327, 359, 359, 359, 359, 415, 415, 415, 415, 450, 450, 450, 450, 518, 518, 518, 518, 530, 530, 530, 530, 563, 563, 563, 563, 668, 668, 668, 668], "q = (0, 0, 1/2)": [85, 85, 89, 89, 89, 89, 109, 109, 122, 122, 148, 148, 170, 170, 212, 212, 218, 218, 233, 233, 246, 246, 251, 251, 281, 281, 308, 308, 316, 316, 321, 321, 359, 359, 383, 383, 394, 394, 414, 414, 421, 421, 452, 452, 466, 466, 498, 498, 522, 522, 570, 570, 574, 574, 591, 591, 653, 653, 673, 673], "q = (0, 1/2, 1/2)": [86, 86, 92, 92, 105, 105, 105, 105, 112, 112, 125, 125, 214, 214, 220, 220, 222, 222, 224, 224, 235, 235, 239, 239, 285, 285, 304, 304, 305, 305, 316, 316, 359, 359, 384, 384, 399, 399, 421, 421, 427, 427, 432, 432, 493, 493, 513, 513, 525, 525, 530, 530, 565, 565, 594, 594, 667, 667, 672, 672], "q = (1/2, 1/2, 1/2)": [87, 87, 87, 87, 99, 99, 99, 99, 131, 131, 131, 131, 183, 183, 183, 183, 239, 239, 239, 239, 252, 252, 252, 252, 282, 282, 282, 282, 337, 337, 337, 337, 363, 363, 363, 363, 409, 409, 409, 409, 444, 444, 444, 444, 498, 498, 498, 498, 551, 551, 551, 551, 573, 573, 573, 573, 659, 659, 659, 659]}, "dispersion_cm-1": {"(ζ, 0, 0)": {"ζ = 0": [0, 0, 0, 89, 110, 113, 114, 121, 133, 144, 153, 163, 165, 166, 171, 177, 192, 194, 249, 252, 255, 264, 265, 276, 288, 292, 296, 296, 320, 325, 338, 339, 355, 357, 371, 377, 377, 394, 399, 404, 407, 425, 427, 442, 495, 511, 515, 533, 537, 540, 542, 557, 573, 574, 586, 601, 634, 654, 658, 680], "ζ = 1/4*": [46, 57, 82, 93, 102, 116, 118, 122, 122, 123, 140, 149, 167, 167, 187, 194, 198, 202, 242, 250, 258, 259, 264, 270, 278, 286, 286, 304, 306, 332, 337, 339, 353, 359, 363, 375, 382, 392, 403, 424, 432, 438, 439, 456, 485, 495, 515, 524, 536, 538, 543, 568, 572, 576, 583, 587, 647, 654, 656, 677], "ζ = 1/2": [81, 81, 92, 92, 108, 108, 111, 111, 130, 130, 132, 132, 164, 164, 208, 208, 228, 228, 233, 233, 237, 237, 262, 262, 274, 274, 294, 294, 326, 326, 333, 333, 353, 353, 368, 368, 381, 381, 424, 424, 454, 454, 469, 469, 491, 491, 499, 499, 545, 545, 548, 548, 577, 577, 578, 578, 653, 653, 666, 666]}, "(0, ζ, 0)": {"ζ = 0": [0, 0, 0, 89, 110, 113, 114, 121, 133, 144, 153, 163, 165, 166, 177, 190, 194, 195, 244, 249, 252, 265, 276, 280, 288, 292, 296, 318, 320, 325, 325, 338, 339, 355, 358, 371, 377, 394, 399, 404, 407, 425, 427, 463, 495, 511, 515, 526, 533, 540, 555, 557, 558, 574, 574, 601, 634, 654, 655, 680], "ζ = 1/4*": [37, 43, 63, 89, 105, 108, 110, 123, 132, 135, 147, 157, 168, 170, 176, 187, 204, 204, 236, 243, 256, 266, 275, 280, 283, 290, 291, 316, 318, 323, 330, 339, 339, 343, 363, 370, 377, 399, 402, 407, 421, 422, 432, 468, 498, 501, 509, 526, 537, 538, 555, 556, 558, 571, 572, 596, 638, 653, 662, 679], "ζ = 1/2": [70, 70, 79, 79, 104, 104, 118, 118, 131, 131, 141, 141, 173, 173, 178, 178, 221, 221, 226, 226, 266, 266, 270, 270, 288, 288, 298, 298, 319, 319, 338, 338, 338, 338, 360, 360, 395, 395, 410, 410, 416, 416, 480, 480, 482, 482, 504, 504, 547, 547, 549, 549, 564, 564, 583, 583, 646, 646, 674, 674]}, "(0, 0, ζ)": {"ζ = 0": [0, 0, 0, 89, 110, 113, 114, 121, 133, 144, 153, 163, 165, 166, 171, 190, 191, 194, 244, 252, 260, 264, 265, 276, 292, 296, 296, 318, 320, 321, 338, 339, 352, 355, 358, 377, 377, 390, 394, 399, 404, 407, 427, 463, 495, 511, 515, 527, 540, 542, 557, 558, 574, 574, 586, 587, 634, 654, 655, 680], "ζ = 1/4*": [47, 52, 89, 94, 96, 111, 112, 121, 122, 123, 131, 160, 165, 177, 184, 188, 206, 209, 241, 249, 256, 261, 262, 274, 282, 289, 295, 310, 314, 327, 327, 332, 345, 369, 378, 379, 382, 387, 395, 406, 415, 435, 435, 445, 476, 482, 500, 516, 534, 553, 559, 564, 569, 581, 582, 589, 654, 654, 655, 679], "ζ = 1/2": [85, 85, 89, 89, 89, 89, 109, 109, 122, 122, 148, 148, 170, 170, 212, 212, 218, 218, 233, 233, 246, 246, 251, 251, 281, 281, 308, 308, 316, 316, 321, 321, 359, 359, 383, 383, 394, 394, 414, 414, 421, 421, 452, 452, 466, 466, 498, 498, 522, 522, 570, 570, 574, 574, 591, 591, 653, 653, 673, 673]}}, "density_of_states": {"bin_width_cm-1": 40, "percent_of_modes": [0, 2, 11, 6, 6, 6, 10, 6, 8, 6, 7, 5, 5, 6, 8, 0, 7]}, "mean_frequency_cm-1": 340, "mean_frequency_by_element_cm-1": {"Dy": 138, "Ga": 242, "O": 439}, "debye_temperature_of_the_mean_frequency_K": 651, "widest_gap_cm-1": 33, "branch_groups": [{"branches": 56, "range_cm-1": [0, 601], "kinetic_energy_percent": {"O": 57, "Dy": 21, "Ga": 21}}, {"branches": 4, "range_cm-1": [634, 680], "kinetic_energy_percent": {"O": 96}}], "zero_point_energy_meV_per_atom": 63.2, "vibrational_free_energy_meV_per_atom": {"50 K": 63, "100 K": 61, "200 K": 52, "298 K": 36, "600 K": -53, "1000 K": -225}, "vibrational_entropy_J_per_K_mol_atoms": {"50 K": 1.3, "100 K": 4.8, "200 K": 12.8, "298 K": 19.9, "600 K": 35.1, "1000 K": 47.3}, "isochoric_heat_capacity_J_per_K_mol_atoms": {"50 K": 2.9, "100 K": 7.9, "200 K": 15.6, "298 K": 19.5, "600 K": 23.3, "1000 K": 24.3}, "isochoric_specific_heat_at_298_K_J_per_g_K": 0.348, "mean_on_site_force_constant_N_per_m": {"Dy": 242, "Ga": 279, "O": 200}, "rms_displacement_along_one_axis_at_298_K_Å": {"Dy": 0.064, "Ga": 0.059, "O": 0.072}, "rms_displacement_along_one_axis_at_0_K_Å": {"Dy": 0.03, "Ga": 0.035, "O": 0.053}, "rms_displacement_by_axis_at_298_K_Å": {"Dy": {"a": 0.06, "b": 0.066, "c": 0.066}, "Ga": {"a": 0.06, "b": 0.057, "c": 0.059}, "O": {"a": 0.071, "b": 0.073, "c": 0.072}}}, "ground_state": {"method": "r²SCAN", "program": "our DFT code", "energy_above_hull_meV_per_atom": 25, "magnetic_order_without_4f_moments": "none"}, "notes_on_the_results": {"notes": ["The optical frequencies at Γ are without the shift of the longitudinal modes, which takes none above the highest.", "The zone's boundary is listed only where a wave doubles the cell. The softest mode there has 68% of its kinetic energy on Dy, 20% on Ga and 13% on O, and moves the atoms mostly along c. Dy moves furthest."]}, "run_times": {"this_property": ["Our DFT code, r²SCAN single point, 21 runs (20 atoms, 64 k-points): 23 to 36 s each on 4 vCPUs (AMD EPYC), summing to 12 min.", "Our DFT code, r²SCAN single point, 60 runs (40 atoms, 32 k-points): 12 to 24 s each on 16 vCPUs, summing to 18 min.", "Our DFT code, r²SCAN DFPT permittivity and Born charges with their ground state (20 atoms, 54 k-points, 96-point k-mesh for the field's response in a reduced basis): 2.0 min on 16 vCPUs (AMD EPYC).", "phonopy, phonon spectrum and thermal properties from given force constants (20 atoms): 5 s on 4 vCPUs (AMD EPYC).", "phonopy, phonon density of states from given force constants (20 atoms): 2 s on 4 vCPUs (AMD EPYC).", "phonopy, phonon dispersion from given force constants (20 atoms): 2 s on 4 vCPUs (AMD EPYC).", "Together these used 6.2 vCPU-hours."]}}